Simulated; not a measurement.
{"material": "amorphous SiO₂/largely crystalline HfO₂ with an oxide layer of 50% Yb and 50% Zr, at 3.6×10¹⁴ cations/cm²", "family": "thinner and thicker dipole layers between amorphous silica and largely crystalline hafnia", "design": {"dopant": "Zr", "codopant": "Yb", "share": 50, "cations": 4}, "added_cations_1e14_per_cm2": {"Yb": 1.81, "Zr": 1.81}, "method": "Learned potentials made this structure. NEP89 quenched the two films, and PET-MAD relaxed them, and then, with every mass set to 25 u, melted the middle of the stack at 5000 K, held it at 3200 K for 4.5 ps, cooled it to 1400 K in 9 ps and then to 100 K, and relaxed it. r²SCAN in VASP at 420 eV (PAW, Γ point, dipole correction) then relaxed it for up to 12 steps, towards 0.12 eV/Å. Atoms tagged 0 stayed where the potentials put them, and those tagged 2 moved as one body. A threshold shift is the vacuum step of a blank, which is the same stack with a layer of HfO₂, less this stack's. The learned potential is poor for open 4f shells, so it melted Lu in place of Yb, and only the DFT relaxation tells the two apart. There Yb is trivalent, with its 4f electrons held in the core, so their levels are left out of the gap. Our DFT code has no PAW file of Eu, Gd or Yb with 4f in the core, so VASP calculated these cells. The undoped ones are our DFT code's. The blank's layer has as many cations as this one. What HSE06 adds to the blank is taken from a blank with eight. No cell was tested for whether bonds still join the silica to the hafnia.", "check_against_measurements": "At this dose the method failed its check. With La, Al and Y, mean shifts from the blank were 0.165 V off, where predicting no shift gives 0.166, though the three came out in the measured order. From the stack with no layer, which wasn't the check's zero, they were 0.05 V off. The measured values were interpolated or scaled from other doses, and the other elements and quantities are unchecked at this one. No measured shift was compared for Yb. No measured shift was compared for Zr.", "limits": "There is no silicon channel, gate metal or fixed charge, and the layer was put at the interface by hand. The potentials have no explicit long-range electrostatics. PET-MAD's energies favour large dipoles more than r²SCAN's do, so it probably exaggerates differences between layers. The slab's free faces can set its gap. The melt's height is fixed by an assumed volume for each oxide, which the added thickness mostly repeats.", "note": "This is one small glass. Its step scatters from glass to glass by 0.6 to 1.2 V, depending on the layer, so only the mean of many is a prediction. A state's shares are of its weight inside VASP's PAW spheres, and another division would give other shares.", "zero_of_the_shifts": "The blank only adds HfO₂ to HfO₂, which should shift nothing, yet its vacuum step lies 0.21 ± 0.05 V from that of the stack with no layer, for an unknown cause. So the zero of these shifts is unsure by about that much, and those from the blank were mostly more negative than the measured ones. This layer's mean shift is negative from the blank and positive from the stack with no layer, so the calculation doesn't show which way it moves a threshold.", "threshold_shift_of_all_cells_V": {"mean": -0.121, "standard_error": 0.069, "cells": 128, "mean_from_the_stack_with_no_layer": 0.092}, "r2SCAN": {"vacuum_step_hafnia_less_silica_eV": -1.41, "slab_gap_eV": 4.089, "highest_filled_state_shares": {"O": 0.92, "Si": 0.0, "Hf": 0.08, "Yb": 0.0, "Zr": 0.0}, "lowest_empty_state_shares": {"O": 0.12, "Si": 0.0, "Hf": 0.25, "Yb": 0.0, "Zr": 0.63}, "threshold_shift_V": -0.377, "largest_force_left_eV_per_angstrom": 0.106, "dopants": {"Yb": {"effective_coordination_number": 5.25, "oxygen_bond_angstrom": 2.204, "share_of_its_oxygens_on_Si": 0.7, "share_of_its_oxygens_on_Hf": 0.5}, "Zr": {"effective_coordination_number": 4.77, "oxygen_bond_angstrom": 2.053, "share_of_its_oxygens_on_Si": 0.3, "share_of_its_oxygens_on_Hf": 0.7}}, "Si_O_Si_bridges": 42, "oxygens_on_one_Si": 12, "O_O_bonds": 0}, "structure_from_the_learned_potentials": {"cell_angstrom": [10.5, 10.5, 28.0], "elements": "O O O O O Si Si O Si Si Si Si O O O O O O Si O O O Si O Si Si O Si Si O O O O O O Si O O O O Si O O O O Si Si Si O O O Si Si Si O O O O O O O Si O O O Si O O Si Si O O Hf O O O Hf Hf O O O O Hf O O Hf O O Hf O Hf O O O Hf O O O O O Hf Hf O O O O O O O Hf O O O O O O O Hf Hf Hf Hf O O O O O Hf O O Hf Hf O O Hf Hf O O Hf Hf O Hf Hf O O Yb O O Zr O O Zr O Yb O O", "tags": "00011101110100101100001110110011101000110001010010101100001001111000111112211211212111211122221112222112222221121112112221112222221211211211122111111111111", "positions_angstrom": [[0.65, 7.372, 8.858], [7.923, 1.244, 9.086], [8.606, 9.774, 6.073], [0.799, 8.532, 14.412], [3.207, 9.931, 10.742], [6.853, 6.127, 10.241], [7.054, 9.508, 6.516], [6.63, 7.229, 11.44], [8.067, 2.808, 9.48], [5.705, 7.313, 12.766], [3.577, 5.791, 7.448], [7.922, 8.027, 14.573], [9.646, 9.429, 8.381], [1.666, 3.479, 5.521], [9.244, 7.938, 10.706], [0.365, 2.667, 7.619], [0.061, 4.958, 11.843], [3.765, 7.436, 10.382], [6.63, 6.561, 7.251], [2.725, 1.775, 7.143], [2.504, 6.864, 6.849], [7.392, 6.573, 8.696], [2.085, 7.635, 13.932], [1.774, 1.348, 11.591], [8.228, 0.49, 13.531], [6.426, 0.661, 8.824], [5.707, 0.546, 10.261], [9.09, 4.247, 11.634], [10.016, 9.482, 6.813], [9.395, 3.806, 5.749], [9.316, 3.095, 10.476], [8.048, 5.232, 10.846], [9.077, 7.098, 13.881], [0.58, 0.2, 6.63], [7.488, 0.982, 12.169], [1.262, 1.297, 7.633], [8.175, 3.65, 8.062], [7.003, 2.709, 5.822], [6.725, 2.915, 10.486], [5.326, 5.424, 10.144], [0.353, 3.848, 6.473], [1.536, 0.612, 9.061], [5.041, 6.431, 7.54], [4.922, 1.972, 12.345], [3.737, 4.37, 6.702], [3.564, 8.569, 11.488], [5.783, 1.675, 6.132], [3.136, 2.977, 6.137], [8.528, 3.732, 13.053], [4.432, 2.27, 5.404], [3.941, 3.717, 15.348], [7.929, 3.869, 6.475], [3.723, 5.822, 10.245], [1.769, 0.15, 10.546], [6.676, 9.743, 8.089], [6.801, 7.912, 6.346], [5.627, 1.62, 7.766], [6.175, 0.134, 5.69], [4.813, 8.661, 12.507], [0.434, 5.36, 7.089], [0.163, 8.031, 6.396], [10.219, 8.507, 9.593], [0.588, 9.503, 10.706], [4.802, 6.005, 13.066], [2.276, 8.18, 12.421], [0.928, 6.899, 7.302], [2.892, 5.455, 8.88], [7.207, 5.324, 6.364], [6.19, 1.641, 11.396], [1.548, 4.957, 12.469], [2.731, 5.248, 11.4], [1.459, 6.112, 13.697], [0.779, 10.482, 15.316], [1.541, 0.271, 20.583], [10.285, 8.376, 22.593], [6.852, 1.458, 19.013], [4.932, 5.362, 14.987], [3.288, 1.688, 21.066], [10.286, 4.126, 18.693], [1.638, 9.375, 16.839], [6.79, 0.318, 22.538], [8.468, 2.966, 17.203], [10.286, 6.936, 21.069], [6.498, 4.191, 18.416], [4.713, 6.392, 16.726], [8.353, 4.817, 18.52], [5.037, 8.051, 20.779], [3.299, 7.621, 14.952], [1.381, 5.445, 18.465], [3.131, 6.715, 18.861], [5.038, 9.524, 22.168], [8.548, 5.522, 20.583], [3.287, 0.318, 22.539], [8.534, 8.048, 20.781], [3.408, 2.723, 17.059], [3.203, 1.26, 18.912], [10.196, 6.772, 18.988], [6.784, 8.377, 22.596], [5.037, 2.802, 20.776], [6.789, 5.567, 22.538], [5.038, 4.274, 22.166], [8.549, 0.608, 18.26], [1.356, 6.641, 16.81], [10.29, 5.567, 22.543], [3.288, 5.569, 22.541], [3.288, 8.378, 22.594], [8.549, 0.271, 20.583], [1.54, 5.521, 20.584], [10.29, 0.316, 22.541], [8.119, 3.318, 15.022], [10.419, 1.499, 18.896], [8.538, 2.8, 20.781], [4.045, 9.2, 17.997], [8.77, 6.015, 16.983], [10.017, 3.951, 15.375], [1.537, 8.049, 20.782], [6.683, 4.606, 15.186], [0.026, 2.824, 17.098], [3.286, 6.939, 21.068], [6.785, 6.938, 21.069], [1.538, 9.524, 22.168], [3.672, 4.112, 18.459], [6.445, 7.416, 14.253], [1.686, 1.472, 16.804], [5.042, 0.275, 20.583], [10.29, 3.127, 22.59], [8.538, 9.522, 22.168], [6.786, 3.128, 22.592], [1.54, 2.799, 20.779], [1.54, 4.273, 22.168], [8.551, 7.946, 18.05], [3.29, 3.127, 22.593], [6.998, 6.756, 18.915], [5.271, 0.224, 18.4], [6.787, 1.69, 21.067], [9.808, 0.832, 16.431], [9.822, 9.482, 18.455], [8.541, 4.273, 22.168], [5.096, 5.482, 18.523], [7.155, 9.604, 18.095], [3.096, 7.79, 17.029], [10.289, 1.686, 21.066], [5.039, 5.524, 20.582], [4.902, 1.409, 16.914], [9.912, 8.683, 12.546], [1.645, 4.015, 17.024], [8.398, 8.382, 16.046], [1.466, 0.153, 18.447], [7.905, 9.345, 13.56], [1.965, 3.62, 13.231], [2.994, 1.98, 13.013], [7.686, 1.398, 14.72], [10.278, 6.065, 15.443], [9.875, 0.254, 13.538], [2.323, 0.728, 14.337]]}, "structure_after_r2SCAN": {"cell_angstrom": [10.5, 10.5, 28.0], "elements": "O O O O O Si Si O Si Si Si Si O O O O O O Si O O O Si O Si Si O Si Si O O O O O O Si O O O O Si O O O O Si Si Si O O O Si Si Si O O O O O O O Si O O O Si O O Si Si O O Hf O O O Hf Hf O O O O Hf O O Hf O O Hf O Hf O O O Hf O O O O O Hf Hf O O O O O O O Hf O O O O O O O Hf Hf Hf Hf O O O O O Hf O O Hf Hf O O Hf Hf O O Hf Hf O Hf Hf O O Yb O O Zr O O Zr O Yb O O", "tags": "00011101110100101100001110110011101000110001010010101100001001111000111112211211212111211122221112222112222221121112112221112222221211211211122111111111111", "positions_angstrom": [[0.65, 7.372, 8.858], [7.923, 1.244, 9.086], [8.606, 9.774, 6.073], [0.769, 8.647, 14.255], [3.221, 9.962, 10.628], [6.848, 6.143, 10.231], [7.054, 9.508, 6.516], [6.636, 7.281, 11.395], [8.07, 2.813, 9.466], [5.688, 7.388, 12.699], [3.577, 5.791, 7.448], [7.867, 8.133, 14.484], [9.646, 9.429, 8.381], [1.666, 3.479, 5.521], [9.242, 7.956, 10.675], [0.365, 2.667, 7.619], [0.028, 5.062, 11.776], [3.797, 7.459, 10.294], [6.63, 6.561, 7.251], [2.725, 1.775, 7.143], [2.504, 6.864, 6.849], [7.392, 6.573, 8.696], [2.06, 7.744, 13.801], [1.842, 1.386, 11.601], [8.191, 0.579, 13.464], [6.426, 0.661, 8.824], [5.684, 0.586, 10.25], [9.093, 4.279, 11.599], [10.016, 9.482, 6.813], [9.395, 3.806, 5.749], [9.318, 3.115, 10.458], [8.022, 5.243, 10.85], [9.022, 7.199, 13.81], [0.58, 0.2, 6.63], [7.466, 1.078, 12.11], [1.262, 1.297, 7.633], [8.175, 3.65, 8.062], [7.003, 2.709, 5.822], [6.706, 2.964, 10.416], [5.329, 5.431, 10.149], [0.353, 3.848, 6.473], [1.536, 0.612, 9.061], [5.041, 6.431, 7.54], [4.917, 2.088, 12.304], [3.737, 4.37, 6.702], [3.581, 8.612, 11.375], [5.783, 1.675, 6.132], [3.136, 2.977, 6.137], [8.547, 3.741, 13.014], [4.432, 2.27, 5.404], [3.882, 3.686, 15.077], [7.929, 3.869, 6.475], [3.733, 5.84, 10.23], [1.782, 0.194, 10.553], [6.676, 9.743, 8.089], [6.801, 7.912, 6.346], [5.627, 1.62, 7.766], [6.175, 0.134, 5.69], [4.816, 8.734, 12.408], [0.434, 5.36, 7.089], [0.163, 8.031, 6.396], [10.241, 8.523, 9.587], [0.585, 9.543, 10.7], [4.781, 6.074, 12.974], [2.287, 8.204, 12.281], [0.928, 6.899, 7.302], [2.892, 5.455, 8.88], [7.207, 5.324, 6.364], [6.161, 1.716, 11.348], [1.508, 5.025, 12.413], [2.73, 5.287, 11.386], [1.452, 6.205, 13.62], [0.757, 10.591, 15.173], [1.533, 0.471, 20.377], [10.277, 8.576, 22.388], [6.826, 1.638, 18.823], [4.889, 5.354, 14.838], [3.28, 1.887, 20.861], [10.282, 4.323, 18.501], [1.632, 9.505, 16.695], [6.782, 0.518, 22.332], [8.475, 3.061, 17.082], [10.278, 7.136, 20.864], [6.545, 4.384, 18.256], [4.651, 6.442, 16.513], [8.373, 5.022, 18.358], [5.029, 8.25, 20.574], [3.282, 7.811, 14.803], [1.362, 5.636, 18.282], [3.13, 6.864, 18.67], [5.03, 9.724, 21.962], [8.54, 5.722, 20.378], [3.279, 0.518, 22.334], [8.526, 8.248, 20.576], [3.403, 2.802, 16.904], [3.198, 1.431, 18.709], [10.188, 6.959, 18.798], [6.776, 8.576, 22.39], [5.029, 3.002, 20.57], [6.781, 5.767, 22.333], [5.03, 4.473, 21.961], [8.526, 0.814, 18.083], [1.36, 6.79, 16.629], [10.282, 5.767, 22.338], [3.28, 5.768, 22.335], [3.28, 8.578, 22.388], [8.541, 0.47, 20.378], [1.532, 5.72, 20.378], [10.282, 0.516, 22.335], [8.095, 3.369, 14.959], [10.397, 1.69, 18.726], [8.53, 2.999, 20.575], [4.091, 9.327, 17.793], [8.758, 6.206, 16.816], [9.988, 4.07, 15.276], [1.529, 8.249, 20.577], [6.639, 4.635, 15.067], [0.049, 2.983, 16.951], [3.278, 7.138, 20.863], [6.777, 7.138, 20.864], [1.53, 9.723, 21.963], [3.782, 4.207, 18.235], [6.401, 7.498, 14.19], [1.665, 1.618, 16.634], [5.034, 0.475, 20.377], [10.282, 3.326, 22.385], [8.53, 9.722, 21.963], [6.778, 3.328, 22.387], [1.532, 2.999, 20.574], [1.532, 4.472, 21.962], [8.534, 8.149, 17.903], [3.282, 3.327, 22.387], [6.994, 6.955, 18.734], [5.274, 0.373, 18.216], [6.779, 1.889, 20.862], [9.825, 0.988, 16.278], [9.81, 9.681, 18.279], [8.533, 4.472, 21.962], [5.107, 5.625, 18.333], [7.151, 9.79, 17.949], [3.105, 7.938, 16.844], [10.281, 1.886, 20.861], [5.031, 5.723, 20.376], [4.908, 1.532, 16.714], [9.846, 8.771, 12.481], [1.679, 4.16, 16.914], [8.343, 8.581, 15.927], [1.419, 0.307, 18.267], [7.848, 9.438, 13.456], [1.82, 3.667, 13.178], [3.023, 2.123, 13.05], [7.638, 1.458, 14.672], [10.268, 6.161, 15.293], [9.835, 0.349, 13.46], [2.351, 0.768, 14.262]]}, "run_times": ["melt and quench of 2 cells with the learned potential PET-MAD, 64 runs (155 atoms): 2,494 to 3,785 s each on 4 vCPUs (AMD EPYC, Intel Xeon).", "r²SCAN relaxation in VASP, 128 runs (155 atoms): 905 to 5,719 s each on 16 vCPUs (AMD EPYC, Intel Xeon).", "HSE06 single point in VASP, 4 runs (155 atoms): 1,157 to 1,692 s each on 16 vCPUs (AMD EPYC, Intel Xeon)."]}